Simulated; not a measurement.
{"formula": "MgV2O6", "space_group": "Pbcn", "property": "spin–orbit splittings at the band edges", "method": {"name": "r²SCAN with spin–orbit coupling", "program": "dft", "known_error": "In our tests on 11 semiconductors with no atom heavier than tellurium, r²SCAN's split-off energies were typically 5% under the measured ones (in Carrier and Wei, arXiv:cond-mat/0403409), while its gaps are usually too narrow, and its spin splittings have had only one test against measurement (Sakano et al., arXiv:1205.3005)."}, "notes": ["The bands, and so the gap, were made self-consistent with spin–orbit coupling, with no atom moved.", "The crystal has an inversion, which with time reversal keeps every level twofold, so no band's spins are split.", "Coordinates of k are in the reciprocal axes of the conventional cell.", "The remaining notes are on the crystal's structure and ground state.", "A real form can lie above another if it is made at high pressure or temperature. DFT can also misrank two forms, as r²SCAN puts rutile above anatase, and hcp Co above bcc.", "In our tests on thirteen oxides of pentavalent V, the gap in r²SCAN was from 13% narrower than the measured one to 30% wider, and more often wider."], "caution": "The crystal's structure or ground state is in some doubt; see the notes after the results.", "values": {"r²SCAN_gap_without_the_coupling_eV": 2.48, "r²SCAN_gap_with_the_coupling_eV": 2.48, "valence_top_at": "Γ", "conduction_bottom_at": "near k = (0, 0.35, 0)", "valence_spin_splitting_meV": 0, "valence_spin_splitting_coefficient_α_eV_Å": 0, "conduction_spin_splitting_meV": 0, "conduction_spin_splitting_coefficient_α_eV_Å": 0}, "structure": {"cell": {"a": 13.549, "b": 5.571, "c": 4.799}, "sites": [["Mg", "4c", 0, 0.1828, 0.25], ["V", "8d", 0.1624, 0.3154, 0.7452], ["O", "8d", 0.0837, 0.1219, 0.6021], ["O", "8d", 0.0987, 0.401, 0.0476], ["O", "8d", 0.2464, 0.3618, 0.4021]], "relaxed_in": "r²SCAN", "starting_structure": "a calculated one from the Materials Project"}, "ground_state": {"method": "r²SCAN", "program": "dft", "energy_above_hull_meV_per_atom": 21, "magnetic_order": "none"}, "notes_on_the_results": {"notes": ["Without the coupling, neither edge is a threefold level that lies clear of the other bands, so no split-off energy is given.", "The remaining notes are on the crystal's structure and ground state.", "The crystal lies 21 meV per atom above another structure of this formula, one built by analogy with a form of NiV₂O₆, in space group C2/c."]}, "run_times": {"this_property": ["r²SCAN+SOC single point with band energies (36 atoms, 24 k-points, with a search for the band edges): 21 min on 16 vCPUs (AMD EPYC)."]}}